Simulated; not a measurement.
{"formula": "FeP2TeO8", "space_group": "P-1", "property": "band gap and magnetic moments under pressure", "method": {"name": "r²SCAN+U (U = 2.5 eV on Fe), from cells of slightly less and more volume with the shape and atoms relaxed, at 0 K", "program": "dft", "known_error": "In our tests of r²SCAN on nine mostly stiff crystals without moments, the gap's dE/d ln V was on average 1.0 eV from the measured one and its dE/dP 7 meV per GPa, though a soft crystal's error per GPa can be many times that, and those tests say nothing of a magnet's slopes."}, "notes": ["The slopes leave out spin–orbit coupling, which can change them.", "The remaining notes are on the crystal's structure and ground state.", "In our tests on oxides, the gap in r²SCAN with a U missed measured ones by 0.5 eV on average, and was about as often too wide as too narrow.", "r²SCAN+U can choose the wrong magnetic order, or give one to a crystal that really has none."], "caution": "The crystal's structure or ground state is in some doubt; see the notes after the results.", "structure": {"cell": {"a": 4.919, "b": 7.071, "c": 9.824, "alpha": 88.55, "beta": 82.3, "gamma": 88.82}, "sites": [["Fe", "2i", 0.0709, 0.1864, 0.2717], ["P", "2i", 0.1077, 0.7498, 0.3957], ["P", "2i", 0.3628, 0.7204, 0.9121], ["Te", "2i", 0.4121, 0.2822, 0.8037], ["O", "2i", 0.1101, 0.7498, 0.5479], ["O", "2i", 0.1812, 0.2902, 0.6373], ["O", "2i", 0.2153, 0.8826, 0.8491], ["O", "2i", 0.262, 0.5364, 0.8451], ["O", "2i", 0.2767, 0.6975, 0.0699], ["O", "2i", 0.2417, 0.9245, 0.3178], ["O", "2i", 0.3175, 0.5904, 0.3292], ["O", "2i", 0.3275, 0.2671, 0.1104]], "relaxed_in": "r²SCAN+U (U = 2.5 eV on Fe)", "starting_structure": "a calculated one from the Materials Project"}, "values": {"gap_slope_with_pressure_meV_per_GPa": 278, "gap_slope_with_log_volume_eV": -4.01, "least_direct_gap_slope_with_log_volume_eV": -3.99, "log_moment_slope_with_log_volume": 0.01, "hydrostatic_bulk_modulus_GPa": 14.4}, "ground_state": {"method": "r²SCAN+U", "program": "dft", "energy_above_hull_meV_per_atom": 46, "band_gap_eV": 2.57, "band_gap_with_spin_orbit_eV": 2.5, "magnetic_order": "antiferromagnetic"}, "notes_on_the_results": {"notes": ["With 2% less and more volume (steps of 0.02 in ln V), and the shape and atoms relaxed, in the same magnetic order, the pressure changes by +0.31 and −0.26 GPa, which is a bulk modulus of 14.4 GPa. Each 1% of volume changes a by 0.30%, b by 0.59% and c by 0.11%, and the angles too.", "The r²SCAN+U gap changes by +80 meV when squeezed and by −80 meV when stretched, so dE/d ln V is −4.01 eV and dE/dP is 278.1 meV per GPa.", "The gap stays direct, so the least direct gap has nearly the same slope.", "The integral of the spin density's size, which is 0.33 μB per atom, changes by −0.01% when squeezed and by +0.01% when stretched, so d ln m/d ln V is 0.01.", "The remaining notes are on the crystal's structure and ground state.", "The crystal's relaxation moved far from the starting structure."]}, "run_times": {"this_property": ["r²SCAN+U relaxation in a fixed cell, 11 runs (48 atoms, 75 k-points, spin-polarised): from 3.4 min (5 steps) to 8.8 min (8 steps) on 16 vCPUs (AMD EPYC), summing to 61 min.", "r²SCAN+U single point with band energies, 3 runs (48 atoms, 75 k-points, bands at 65 k-points, spin-polarised): 94 s to 2.0 min each on 16 vCPUs (AMD EPYC), summing to 5.3 min.", "Together these used 18 vCPU-hours."]}}